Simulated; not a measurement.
{"formula": "IrPd2Zn5", "space_group": "I4/mmm", "property": "electric field gradients and quadrupole couplings", "method": {"name": "r²SCAN", "program": "our DFT code", "known_error": "These runs use's own PAW data, which differ from the ground state's."}, "notes": ["The gradients are for atoms at rest. Vzz is the tensor's principal value of largest size. A coupling is the size of eQVzz/h, for the isotope's tabulated quadrupole moment Q (Stone, IAEA, INDC(NDS)-0833, 2021). A site's number counts its element's sites in the structure's order.", "Spin–orbit coupling is left out, which can move the gradients at and beside Ir. In our tests it moved some heavy elements' by next to nothing, and Bi's in Bi₂Se₃ by over half."], "caution": "Some of these results are doubtful; see the notes after them.", "structure": {"cell": {"a": 3.897, "c": 14.551}, "sites": [["Ir", "2a", 0, 0, 0], ["Pd", "4e", 0, 0, 0.2464], ["Zn", "2b", 0, 0, 0.5], ["Zn", "8g", 0, 0.5, 0.1268]], "relaxed_in": "r²SCAN", "starting_structure": "a calculated one from the Alexandria database"}, "values": {"sites": {"Ir": {"Vzz_1e21_V_per_m2": -9.6, "asymmetry": 0.0, "Vzz_axis": "along c", "isotope": "191Ir", "quadrupole_coupling_size_MHz": 189, "highest_NQR_line_MHz": 94.7}, "Pd": {"Vzz_1e21_V_per_m2": 7.82, "asymmetry": 0.0, "isotope": "105Pd", "quadrupole_coupling_size_MHz": 125, "highest_NQR_line_MHz": 37.4}, "Zn1": {"Vzz_1e21_V_per_m2": 6.88, "asymmetry": 0.0, "isotope": "67Zn", "quadrupole_coupling_size_MHz": 20.3, "highest_NQR_line_MHz": 6.09}, "Zn2": {"Vzz_1e21_V_per_m2": 4.68, "asymmetry": 0.17, "isotope": "67Zn", "quadrupole_coupling_size_MHz": 13.8, "highest_NQR_line_MHz": 4.12}}}, "ground_state": {"method": "r²SCAN", "program": "our DFT code", "energy_above_hull_meV_per_atom": 42, "magnetic_order": "none"}, "notes_on_the_results": {"notes": ["By Löwdin's projections in our DFT code, Ir's d orbitals hold 8.64 electrons, and dxy + dx²−y² − (dxz + dyz)/2 − dz² is 0.00, with z along the axis of Vzz. These counts move charge from anions to cations, so they compare only between sites with like neighbours, and to about 0.03 electron. A positive imbalance makes Vzz more positive, but uneven p orbitals, which aren't counted, often outweigh it.", "The gradient at Pd is what is left of large parts that cancel. In our repeats of gradients over 0.3 × 10²¹ V/m² that passed our other checks, our DFT code's and VASP's sizes differed by over a quarter at 3 of 36 sites of Pd.", "The gradient at Ir is less sure than the known error says.", "At Pd, Zn1 and Zn2, a coarser mesh of k-points may change the gradient by up to a quarter, or by 0.04 × 10²¹ V/m² where it is small."]}, "run_times": {"this_property": ["Our DFT code, r²SCAN single point with electric field gradients (8 atoms, 3,888 k-points): 39 s on 4 vCPUs (Intel Xeon).", "Our DFT code, r²SCAN single point with electric field gradients on a coarser k-mesh as a check (8 atoms, 1,728 k-points): 44 s on 4 vCPUs (Intel Xeon).", "Our DFT code, r²SCAN single point (8 atoms, 800 k-points): 26 s on 4 vCPUs (AMD EPYC).", "Together these used 7.3 vCPU-minutes."]}}